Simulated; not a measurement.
{"formula": "RbLiSiAs2", "space_group": "C2/m", "property": "Bader charges", "method": {"name": "r²SCAN+rVV10, with Bader's analysis of the density", "program": "our DFT code", "known_error": "In our tests on over 100 crystals, our DFT code's and VASP's mean charges of an element differed by 0.01 e in the median, and by about 0.3 e at most, in perchlorates, where our DFT code's match a calculation with all the electrons."}, "notes": ["Sites are numbered by element in the order of the structure's list, and are given only where an element's atoms differ by 0.05 e or more.", "A Bader charge is not an oxidation state: in a salt it's usually smaller, and in an alloy it also counts how the atoms share the space.", "Our own script averages the atoms' charges, and gives any maximum of the density on a bond between two like atoms of a non-metal or metalloid to those atoms."], "caution": "The crystal's structure or ground state is in some doubt; see the notes after the results.", "structure": {"cell": {"a": 13.378, "b": 3.913, "c": 10.514, "beta": 119.43}, "sites": [["Rb", "4i", 0.1745, 0, 0.1352], ["Li", "4i", 0.346, 0, 0.5733], ["Si", "4i", 0.0241, 0, 0.6619], ["As", "4i", 0.1494, 0, 0.5658], ["As", "4i", 0.4591, 0, 0.1892]], "relaxed_in": "r²SCAN+rVV10", "starting_structure": "a calculated one from the Alexandria database"}, "values": {"mean_charges_e": {"Rb": 0.77, "Li": 0.86, "Si": 1.05, "As": -1.34}, "charges_of_unlike_sites_e": {"As1": -1.5, "As2": -1.18}, "mean_basin_volumes_Å3": {"Rb": 28.4, "Li": 3.5, "Si": 15.2, "As": 36.4}}, "ground_state": {"method": "r²SCAN+rVV10", "program": "our DFT code", "energy_above_hull_meV_per_atom": 16, "magnetic_order": "none"}, "notes_on_the_results": {"notes": ["The remaining notes are on the crystal's structure and ground state.", "In r²SCAN+rVV10, a gap as narrow as this crystal's is often half the real one, or less."]}, "run_times": {"this_property": ["Our DFT code, r²SCAN+rVV10 single point with Bader charges (10 atoms, 180 k-points): 12 s on 16 vCPUs (Intel Xeon)."]}}